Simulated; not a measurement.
{"formula": "Y3IrSe2", "space_group": "Fddd", "property": "orbital make-up of the electronic states", "method": {"name": "r²SCAN, with Löwdin's projections of the states", "program": "our DFT code", "known_error": "In our tests on 61 crystals, our DFT code and VASP agreed within 0.05 eV on a centre and 1 point on a share nine times in ten, but another choice of orbitals often changes a share by 10 to 60% of itself, and typically moves a centre by 0.1 eV, or by 0.3 for an early metal's d and 0.7 for a metal's p."}, "notes": ["Our DFT code projects the states on free atoms' orbitals, made orthogonal by Löwdin's method, and our own script averages over energy, so counts and shares are approximate.", "A shell's centre is the mean energy of the middle 80% of its filled states, over all its element's atoms, and its marks are the means around their 10% and 90% points. Its count includes its share of the bonds, so a formally empty shell has one too.", "Energies are from the Fermi level, and states are counted down to −12 eV, or −17 for Y 4d and Se 4p. A shell may have gaps between its marks, so its centre is a mean and needn't be a level. Weight in a distant band can pull a mark far out, and the centre too.", "Densities of states are of both spins, and are converged to about 5%, except beside narrow peaks and in dips. Those at the Fermi level are averaged over about 0.1 eV, so beside a steep edge they take in its tail.", "The rest of the states lies in shells that aren't named, such as most elements' outer s, or in no orbital, as between the atoms. Most metals' empty p shells aren't projected on, so their neighbours' counts and shares take in part of that weight.", "The d shell of Y is wide enough to take in part of the neighbours' states, so its weight in the filled states and at the Fermi level can be too high.", "These states are calculated without spin–orbit coupling, which would split Ir 5d and Se 4p."], "values": {"filled_shells": {"Y 4d": {"electrons_per_atom": 2.0, "centre_eV": -3.1, "lower_mark_eV": null, "upper_mark_eV": -0.2}, "Ir 5d": {"electrons_per_atom": 8.2, "centre_eV": -2.6, "lower_mark_eV": -3.4, "upper_mark_eV": -2.1}, "Se 4p": {"electrons_per_atom": 4.7, "centre_eV": -4.24, "lower_mark_eV": -5.4, "upper_mark_eV": -2.8}}, "states_at_the_fermi_level_per_eV_per_atom": 0.64, "mean_states_per_eV_per_atom_in_ranges_from_the_fermi_level": {"−1.5 to 0 eV": 0.22, "−0.3 to 0 eV": 0.57, "0 to 0.3 eV": 0.5, "0 to 1.5 eV": 0.46}, "shares_at_the_fermi_level_percent": {"Y 4d": 70, "Se 4p": 7, "Ir 5d": 3, "the rest": 20}, "states_at_the_fermi_level_per_eV_per_atom_of_its_element": {"Y 4d": 0.89, "Ir 5d": 0.12, "Se 4p": 0.13}}, "structure": {"origin_choice": 2, "cell": {"a": 8.301, "b": 11.635, "c": 24.321}, "sites": [["Y", "16e", 0.353, 0.125, 0.125], ["Y", "32h", 0.1129, 0.364, 0.2126], ["Ir", "16g", 0.125, 0.125, 0.0416], ["Se", "16g", 0.125, 0.125, 0.3785], ["Se", "16g", 0.125, 0.125, 0.5446]], "relaxed_in": "r²SCAN", "starting_structure": "a calculated one from the Alexandria database"}, "ground_state": {"method": "r²SCAN", "program": "our DFT code", "energy_above_hull_meV_per_atom": 20, "magnetic_order": "none"}, "notes_on_the_results": {"notes": ["Part of Y 4d lies far down, among the s bands, which pull its lower mark down to −7.6 eV, so that isn't given as a value.", "Within 1.5 eV of the Fermi level the density of states, per eV and atom and averaged over about 0.1 eV, is highest (0.66) at +0.75 eV. It stays above half of that from −0.58 to +1.23 eV. Unaveraged, it is under 0.002, as in a gap or a very light band, from about −1.92 to −0.77 eV."]}, "run_times": {"this_property": ["Our DFT code, r²SCAN single point with density of states (24 atoms, 6×6×6 k-mesh, 10×10×10 k-mesh for the density of states): 5.2 min on 16 vCPUs (Intel Xeon)."]}}